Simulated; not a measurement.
{"formula": "FeO", "space_group": "C2/m", "property": "a magnetic insulator's quasiparticle gap, and each spin's band edges", "method": {"name": "spin-polarised G₀W₀, starting from the crystal as relaxed in r²SCAN+U (U = 2.5 eV on Fe)", "program": "VASP 6.6.1; our DFT code", "settings": {"start": "r²SCAN+U"}, "as_run": ["The shifts are those of like states in PBEsol+U, at the edges' k-points and others near them in energy. They are found in a fixed potential, so any reordering of the d orbitals is left out."], "by_quantity": ["band gap, least direct gap: G₀W₀ from r²SCAN+U", "band gap: G₀W₀ from r²SCAN+U with spin–orbit coupling"], "spin_orbit_shift_from": {"band gap": "PBEsol+U"}, "in_general": "One step of many-body perturbation theory corrects each spin's band edges, in the ground state's magnetic order. Multiplets and phonons are left out, as is spin–orbit coupling unless named. Against 15 magnets' measured, mostly optical gaps, G₀W₀ from r²SCAN missed by 0.35 eV on average. From HSE06 it was near for Mn²⁺, and otherwise 0.8–1.8 eV too wide. In one more, nearly gapless in r²SCAN, both were far too narrow. VASP calculates every self-energy. Our own scripts extrapolate its results in mesh and basis, carry the basis's effect from state to state by a fit, interpolate between k-points, and add spin–orbit shifts from r²SCAN+U, or else PBEsol+U.", "caveats": ["In tests on several magnets, a second GW code with other pseudopotentials gave gaps up to 0.6 eV wider or narrower, which the stated numerical error doesn't cover.", "Iron's U was chosen here to suit measured enthalpies, one measured voltage and the measured band gap of Fe₂O₃.", "Real wüstite lacks some of its Fe. This is ideal FeO, starting from the slightly rhombohedral cell that was measured at 10 K."]}, "notes": ["G₀W₀ from r²SCAN+U, by VASP, on its structure and magnetic order from r²SCAN+U, with the screening's full dependence on frequency and without spin–orbit coupling or phonons. The start has a U of 2.5 eV on Fe, on which the result depends. G₀W₀'s self-energy takes that term's place."], "caution": "Some of these results are doubtful; see the notes after them.", "values": {"band_gap_by_G₀W₀_from_r²SCAN+U_in_eV": 1.91, "least_direct_gap_within_one_spin_by_G₀W₀_from_r²SCAN+U_in_eV": 2.31, "splitting_of_the_conduction_edge_between_the_spins_by_G₀W₀_from_r²SCAN+U_in_eV": 0, "splitting_of_the_valence_edge_between_the_spins_by_G₀W₀_from_r²SCAN+U_in_eV": 0, "edges_in_opposite_spins_by_G₀W₀_from_r²SCAN+U": false, "band_gap_of_the_r²SCAN+U_run_from_which_G₀W₀_starts_in_eV": 1.33, "margin_from_the_conduction_edge_up_to_the_lowest_empty_d_level_by_G₀W₀_from_r²SCAN+U_in_eV": 1.21, "band_gap_by_G₀W₀_from_r²SCAN+U_with_spin–orbit_coupling_in_eV": 1.91, "splitting_of_the_conduction_edge_between_the_spins_by_G₀W₀_from_r²SCAN+U_with_spin–orbit_coupling_in_eV": 0, "margin_from_the_conduction_edge_up_to_the_lowest_empty_d_level_by_G₀W₀_from_r²SCAN+U_with_spin–orbit_coupling_in_eV": 1.21}, "structure": {"cell": {"a": 5.113, "b": 3.202, "c": 3.185, "beta": 127.23}, "sites": [["Fe", "2a", 0, 0, 0], ["O", "2d", 0, 0.5, 0.5]], "relaxed_in": "r²SCAN+U (U = 2.5 eV on Fe)", "starting_structure": "a measured one from the Crystallography Open Database"}, "notes_on_the_results": {"notes": ["Band gap by G₀W₀: 1.91 eV, indirect. The least direct gap is 2.31 eV. That is in the zone of the magnetic cell, which is twice as large as the crystal's primitive cell and folds its bands.", "By their charge within the atoms' spheres, the states at the top are 89% Fe d, and those at the bottom 21% O s and 17% Fe s. At the bottom, most of the charge lies between the spheres. At the k-points that were calculated, the lowest empty level with 35% or more of its charge in d orbitals lies 1.21 eV above the bottom. It has 70% in them, with most on Fe. In r²SCAN+U that margin is 0.70 eV. In these runs r²SCAN+U's own gap is 1.33 eV. The electrons' permittivity ε∞, in the RPA on r²SCAN+U's orbitals, is 4.9 on the finest mesh, and 4.6 on the one before. The quasiparticles' weights Z are 0.72 at the top and 0.81 at the bottom.", "Convergence: meshes of 15 and 32 k-points, with the screening and the empty bands cut off at 100 eV, put the two edge states 1.56 eV apart. Extrapolating the mesh changes that by −0.02 eV, and extrapolating the basis by +0.37 eV. These steps are numerical, and only their sum is G₀W₀'s gap. The basis's effect was found on a coarse mesh, with cutoffs of up to 400 eV, and carried to these states by a fit on their orbitals. The gap's numerical error is about ±0.09 eV, mostly from the basis.", "With spin–orbit coupling and the spins along c, the gap is 1.91 eV and the lowest empty d level lies 1.21 eV above the bottom. The shifts are those of like states in PBEsol+U, at the edges' k-points and others near them in energy. They are found in a fixed potential, so any reordering of the d orbitals is left out. Self-consistent r²SCAN+U was tried first, but didn't finish, or didn't reach this state or find its like levels."], "on_the_method": {"caveats": ["Its least direct gap is in the zone of its magnetic cell, which is larger than the crystal's primitive cell and folds its bands, so an indirect gap can appear direct.", "The gap's numerical error is about ±0.09 eV, mostly from the basis."], "uncertainty_of_the_calculation": {"band gap": "0.09 eV"}}}, "run_times": {"this_calculation": ["Our DFT code, r²SCAN+U single point with band energies (4 atoms, 864 k-points, bands at 9 k-points, spin-polarised): 11 s on 4 vCPUs (Intel Xeon)."]}}